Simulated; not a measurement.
{"formula": "LaMgPd2P2", "space_group": "P-3m1", "property": "plasma frequency and Fermi velocity", "method": {"name": "r²SCAN", "program": "The DFT code and BoltzTraP2 26.3.1", "known_error": "In our tests on 28 metals, its plasma frequencies missed the measured ones by 13% in the median and were mostly too high, most of all in the magnets Fe and FeSn, at 1.7 and 2.6 times the measured."}, "notes": ["BoltzTraP2 interpolated the bands from 1600 irreducible k-points. The sums over the Fermi surface are at 300 K, without spin–orbit coupling. The plasma frequency is Drude's, unscreened. All electrons are taken to have one mean free path λ, which isn't calculated. Correlations that make electrons heavier are left out."], "structure": {"cell": {"a": 4.147, "c": 7.432}, "sites": [["La", "1a", 0, 0, 0], ["Mg", "1b", 0, 0, 0.5], ["Pd", "2d", "1/3", "2/3", 0.3047], ["P", "2d", "1/3", "2/3", 0.7386]], "relaxed_in": "r²SCAN", "starting_structure": "a calculated one from the Alexandria database"}, "values": {"plasma_frequency_eV": 3.83, "rms_fermi_velocity_1e5_m_per_s": 5.31, "resistivity_times_mean_free_path_1e-16_ohm_m2": 19.3, "lowest_plasma_frequency_eV": 2.21, "highest_plasma_frequency_eV": 4.42, "resistivity_times_mean_free_path_along_best_axis_1e-16_ohm_m2": 15.2, "resistivity_times_mean_free_path_along_worst_axis_1e-16_ohm_m2": 42.4}, "ground_state": {"method": "r²SCAN", "program": "dft", "energy_above_hull_meV_per_atom": 35, "magnetic_order": "none"}, "notes_on_the_results": {"notes": ["The plasma frequency is 4.42 eV in the ab plane and 2.21 along c, with a root mean square of 3.83. On their own k-mesh, these sums have 0.37 states per eV and atom at the Fermi level.", "The resistivity times λ is 15.2 × 10⁻¹⁶ Ω m² in the ab plane and 42.4 along c, with a harmonic mean of 19.3."]}, "run_times": {"this_property": ["r²SCAN single point with band energies, 2 runs (6 atoms, 450 k-points): 14 s (bands at 94 k-points) and 18 s (bands at 214 k-points) on 4 vCPUs (AMD EPYC).", "r²SCAN single point with band energies, 5 runs (6 atoms, 450 k-points): from 8 s (bands at 320 k-points) to 18 s (bands at 1,600 k-points) on 16 vCPUs (AMD EPYC), summing to 57 s.", "BoltzTraP2, band interpolation and Boltzmann transport, 4 runs (6 atoms, 6 bands): from 8 s (94 irreducible k-points) to 24 s (1,600 irreducible k-points) on 4 vCPUs (AMD EPYC), summing to 49 s.", "Together these used 21 vCPU-minutes."]}}